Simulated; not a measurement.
{"formula": "Zr5Al", "space_group": "Cmmm", "property": "relaxed structure and formation energy", "method": {"name": "r²SCAN", "program": "dft", "known_error": "On alloys and other crystals with few anions or none in our tests, it missed measured formation enthalpies by 0.05 eV per atom and volumes by 1.5% on average. Its competing phases and elements may have used one too. Put on one zero, their energies agreed within 0.13 meV per atom in nine of ten, but about one magnetic run in fifty ended in another state."}, "notes": ["A learned potential took the relaxation's first steps, and DFT finished it. No distortion of lower symmetry was looked for, except any that an order of spins or orbitals brings, so the crystal may be unstable against one.", "The hull is built from a list of measured and predicted phases of these elements, in the same method. Most of those were relaxed by a learned potential and then loosely by DFT, which in a few left the potential's cell as it was.", "In our tests the cohesive energies of 22 transition metals missed by 0.4 eV per atom on average, and a compound carries its elements' errors in proportion.", "The states at the Fermi level are averaged over about 0.1 eV.", "A label such as Zr1 counts that element's sites, in the structure's order.", "The formation energy is relative to ω-Zr (lower in r²SCAN than its usual form) and fcc Al.", "Our list of phases has no other structure of this formula, so none was compared."], "structure": {"cell": {"a": 4.429, "b": 13.423, "c": 4.409}, "sites": [["Zr", "2a", 0, 0, 0], ["Zr", "4i", 0, 0.3374, 0], ["Zr", "4j", 0, 0.1615, 0.5], ["Al", "2c", 0.5, 0, 0.5]], "relaxed_in": "r²SCAN", "before_relaxation": {"source": "a calculated one from the Alexandria database", "space_group": "Cmmm", "cell": {"a": 4.433, "b": 13.448, "c": 4.401}, "sites": [["Zr", "2a", 0, 0, 0], ["Zr", "4i", 0, 0.3374, 0], ["Zr", "4j", 0, 0.162, 0.5], ["Al", "2c", 0.5, 0, 0.5]]}}, "values": {"formation_energy_eV_per_atom": -0.17, "energy_above_hull_meV_per_atom": 37, "cohesive_energy_eV_per_atom": 5.51, "band_gap_eV": 0.0, "states_at_fermi_level_per_eV_per_atom": 1.12, "unenhanced_sommerfeld_coefficient_mJ_per_K2_per_mol_of_atoms": 2.65, "density_g_per_cm3": 6.12, "volume_Å3_per_atom": 21.84, "magnetic_order": "none", "dimensions_of_bonding": 3, "is_polar": false, "nearest_neighbours_Å": {"Zr–Zr": 3.09, "Zr–Al": 3.1}, "neighbours": {"Zr1": "8 Zr (4 at 3.09 and 4 at 3.11 Å) and 4 Al at 3.12 Å [cuboctahedron]", "Zr2": "2 Al at 3.10 Å and 10 Zr (2 at 3.11, 4 at 3.12 and 4 at 3.23 Å) [cuboctahedron]", "Zr3": "10 Zr at 3.09 to 3.25 Å and 2 Al at 3.10 Å [cuboctahedron]", "Al": "12 Zr (8 at 3.10 and 4 at 3.12 Å) [cuboctahedron]"}, "lowest_mixture_of_other_formulas": [{"formula": "Zr3Al", "space_group": "Pm-3m", "share_of_atoms": 0.667, "formation_energy_eV_per_atom": -0.309, "structure_is_from": "the Materials Project"}, {"formula": "Zr", "share_of_atoms": 0.333}], "energy_above_that_mixture_meV_per_atom": 37}, "notes_on_the_results": {"notes": ["The relaxed crystal is itself among the listed phases, one from Alexandria.", "No lower state came from starting with parallel or opposed spins."]}, "run_times": {"relaxation_and_ground_state": ["The learned potential PET-MAD, first guess at the structure, which DFT may not use (6 atoms): 16 s on 4 vCPUs (AMD EPYC).", "r²SCAN single point, 16 runs: from 11 s (6 atoms, 240 k-points, light settings) to 30 s (6 atoms, 240 k-points, spin-polarised, light settings) on 4 vCPUs, summing to 5.2 min.", "r²SCAN relaxation (6 atoms, 288 k-points, 7 steps): 20 s on 4 vCPUs (AMD EPYC).", "r²SCAN single point with band energies (6 atoms, 324 k-points, bands at 286 k-points): 8 s on 16 vCPUs (AMD EPYC).", "Together these used 25 vCPU-minutes."]}}